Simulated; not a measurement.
{"formula": "SrAlF5", "space_group": "C2/c", "property": "orbital make-up of the electronic states", "method": {"name": "r²SCAN, with Löwdin's projections of the states", "program": "our DFT code", "known_error": "In our tests on 61 crystals, our DFT code and VASP agreed within 0.05 eV on a centre and 1 point on a share nine times in ten, but another choice of orbitals often changes a share by 10 to 60% of itself, and typically moves a centre by 0.1 eV, or by 0.3 for an early metal's d and 0.7 for a metal's p."}, "notes": ["Our DFT code projects the states on free atoms' orbitals, made orthogonal by Löwdin's method, and our own script averages over energy, so counts and shares are approximate.", "A shell's centre is the mean energy of the middle 80% of its filled states, over all its element's atoms, and its marks are the means around their 10% and 90% points. Its count includes its share of the bonds, so a formally empty shell has one too.", "What a shell has below the lowest energy that is counted, as in the 2s bands of N, O and F, is left out, so its count can be short.", "Energies are from the valence-band top, and states are counted down to −12 eV. A shell may have gaps between its marks, so its centre is a mean and needn't be a level. Weight in a distant band can pull a mark far out, and the centre too.", "The shares of the highest filled and the lowest empty state are means over any states that are degenerate with them. Those within 0.3 eV can differ, since a flatter band nearby can outweigh that state.", "The empty d shell of Sr is projected on for the shares, and not for the counts.", "The d shell of Sr is wide enough to take in part of the neighbours' states, so its weight in the filled states can be too high.", "The remaining notes are on the crystal's structure and ground state.", "The gap of a halide in r²SCAN is typically 25 to 35% too narrow, by our tests."], "caution": "Some of these results are doubtful; see the notes after them.", "values": {"filled_shells": {"Al 3p": {"electrons_per_atom": 0.5, "centre_eV": -3.0, "lower_mark_eV": -4.4, "upper_mark_eV": -1.3}, "F 2p": {"electrons_per_atom": 5.7, "centre_eV": -1.62, "lower_mark_eV": -3.5, "upper_mark_eV": -0.3}}, "shares_within_0.3_eV_of_the_valence_band_top_percent": {"F 2p": 99, "Sr 4d": 1}, "shares_within_0.3_eV_of_the_conduction_band_bottom_percent": {"Al 3p": 1, "F 2p": 1, "Sr 4d": 1, "the rest": 97}, "shares_of_the_highest_filled_state_percent": {"F 2p": 99}, "shares_of_the_lowest_empty_state_percent": {"the rest": 100}}, "structure": {"cell": {"a": 9.061, "b": 6.585, "c": 7.521, "beta": 114.7}, "sites": [["Sr", "4e", 0, 0.4537, 0.25], ["Al", "4a", 0, 0, 0], ["F", "4e", 0, 0.0534, 0.25], ["F", "8f", 0.0131, 0.2714, 0.9728], ["F", "8f", 0.2126, 0.0185, 0.6091]], "relaxed_in": "r²SCAN", "starting_structure": "a calculated one from the Alexandria database"}, "ground_state": {"method": "r²SCAN", "program": "our DFT code", "energy_above_hull_meV_per_atom": 46, "magnetic_order": "none"}, "notes_on_the_results": {"notes": ["The rest of the states lies in shells that aren't named, such as most elements' outer s, or in no orbital, as between the atoms. At the conduction-band bottom it is so large that the named shells are a poor description. Most metals' empty p shells aren't projected on, so their neighbours' counts and shares take in part of that weight.", "The remaining notes are on the crystal's structure and ground state.", "The crystal lies 46 meV per atom above another structure of this formula, a measured one (COD 1545625) in space group P2_1/c."]}, "run_times": {"this_property": ["Our DFT code, r²SCAN single point with density of states, 2 runs (14 atoms, 100 k-points, 968-point k-mesh for the density of states): 16 to 32 s each on 16 vCPUs.", "Of these, the runs added for the analysis of the shells (methods run: r²SCAN) used 8.5 vCPU-minutes.", "Of these, the runs added for the analysis of the band edges (methods run: r²SCAN) used 4.3 vCPU-minutes.", "A calculation may also rest on runs that weren't added for it."]}}